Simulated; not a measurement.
{"material": "TaAl₃ on Si(110)", "family": "metallic compounds on silicon and germanium", "design": {"semiconductor": "Si", "face": "(110)", "contact": "TaAl3"}, "name": "TaAl₃ on Si(110)", "semiconductor": "Si", "semiconductor_face": "(110)", "contact": "TaAl3", "contact_structure": "relaxed from COD 4312726", "contact_space_group": "I4/mmm", "spin": "none, so any magnetic order is left out", "terminating_element": null, "segregated_element": null, "method": "Periodic cells of alternating semiconductor and contact, each with two interfaces and its own orientation of the contact, which takes the strain. The learned potential PET-MAD chose each cell's endings and arrangement. Our DFT code then relaxed all but the semiconductor's middle in r²SCAN (PAW, 480 eV). A barrier joins r²SCAN's Fermi level to the bulk's HSE06 band edges through the electrostatic potential in that middle, with spin–orbit coupling in the valence edge. It and the interface energy are means of the cell's two interfaces. The interface energy is against the bulk semiconductor and the strained contact, whose strain energy is the learned potential's, at the chemical potentials given, and against the pure element for any added atoms. A relaxation has settled once its forces are under 0.12 eV/Å and the next step promises under 0.03 eV, or once they are under 0.35 eV/Å and two steps have gained under 0.03 eV.", "check_against_measurements": {"summary": "This method failed its comparison with measurements on such contacts. Against published barriers of 12 compound contacts on Si and Ge, half of them sputtered nitrides and most with one reading, it was 0.30 eV off (root mean square). The difference between two contacts was 0.36 eV off, which is worse than the 0.26 eV of predicting none, and had the right sign in only 7 of 18 pairs that differ by 0.2 eV or more. Three of the nitrides, including the worst miss, had an amorphous layer at the interface, which the calculation lacks, but it fails without them too. SiGe and interface energies are unchecked. So these values are this method's, and aren't known to be a real contact's.", "properties": {}}, "notes": ["every interface is clean and at 0 K; the search lets the outer 3 to 4 Å of each crystal mix, which for a reactive metal can take up most or all of the contact, as that may be only 11 Å thick", "the search is short and can miss the lowest arrangement, and the barriers have no image lowering or band bending", "the k-mesh is shifted to leave out the zone's centre, so states at a band's very edge aren't sampled; a negative barrier means that the Fermi level lies in the band, and its size is rough", "VASP supplied the band edges' small steps from the k-mesh to the true extrema, and the spin–orbit shift"], "electron_barrier_eV": 0.47, "hole_barrier_eV": 0.65, "hse06_band_gap_eV": 1.12, "interface_energy_J_per_m2": 1.24, "values_are": "means over the cells", "cells_without_a_result": 0, "barrier_standard_error_eV": 0.1, "barrier_standard_error_is": "from the 0.14 eV by which such a contact's cells usually scatter", "chemical_potentials_against_the_elements_eV": {"Si": 0.0, "Ta": -0.74, "Al": -0.25}, "cells": [{"contact_face": "(112)", "contact_strains_percent": [1.7, 0.3], "area_angstrom2": 83.7, "formula": "Al54Si104Ta18", "electron_barrier_eV": 0.38, "hole_barrier_eV": 0.73, "interface_energy_J_per_m2": 1.25, "k_mesh": [6, 2, 1], "largest_force_eV_per_angstrom": 0.055, "relaxation_settled": true, "thickest_mixed_layer_angstrom": 0.0, "contact_atoms": 72, "contact_atoms_over_3.6_angstrom_from_the_semiconductors": 48, "structure_from_the_learned_potential": {"lattice_angstrom": [[0.0, 5.44, 0.0], [-15.386, 0.0, 0.0], [6.724, 2.693, 38.884]], "species": ["Al", "Al", "Al", "Al", "Al", "Al", "Al", "Al", "Al", "Ta", "Ta", "Ta", "Ta", "Al", "Al", "Al", "Al", "Al", "Al", "Ta", "Ta", "Al", "Al", "Al", "Si", "Si", "Si", "Si", "Si", "Si", "Si", "Si", "Si", "Si", "Si", "Si", "Si", "Si", "Si", "Si", "Si", "Si", "Si", "Si", "Si", "Si", "Si", "Si", "Si", "Si", "Si", "Si", "Si", "Si", "Si", "Si", "Si", "Si", "Si", "Si", "Si", "Si", "Si", "Si", "Si", "Si", "Si", "Si", "Si", "Si", "Si", "Si", "Si", "Si", "Si", "Si", "Si", "Si", "Si", "Si", "Si", "Si", "Si", "Si", "Si", "Si", "Si", "Si", "Si", "Si", "Si", "Si", "Si", "Si", "Si", "Si", "Si", "Si", "Si", "Si", "Si", "Si", "Si", "Si", "Si", "Si", "Si", "Si", "Si", "Si", "Si", "Si", "Si", "Si", "Si", "Si", "Si", "Si", "Si", "Si", "Si", "Si", "Si", "Si", "Si", "Si", "Si", "Si", "Al", "Al", "Al", "Ta", "Ta", "Al", "Al", "Al", "Al", "Al", "Al", "Ta", "Ta", "Ta", "Ta", "Al", "Al", "Al", "Al", "Al", "Al", "Al", "Al", "Al", "Al", "Al", "Al", "Al", "Al", "Al", "Al", "Al", "Al", "Ta", "Ta", "Ta", "Al", "Al", "Al", "Al", "Al", "Al", "Al", "Al", "Al", "Ta", "Ta", "Ta"], "cartesian_positions_angstrom": [[-12.054, 3.351, -16.107], [-9.488, 4.723, -16.075], [-9.473, 2.005, -16.064], [-14.598, 4.703, -16.058], [-6.926, 3.411, -16.046], [-4.351, 2.03, -16.006], [-14.582, 1.978, -16.031], [-1.77, 3.338, -16.018], [-4.332, 4.746, -15.989], [-12.018, 0.632, -16.044], [-6.876, 0.689, -15.963], [-1.737, 0.622, -15.94], [-10.573, 3.361, -13.902], [-13.078, 4.686, -13.85], [-8.034, 2.08, -13.828], [-13.063, 1.972, -13.817], [-8.068, 4.79, -13.804], [-2.852, 4.713, -13.765], [-2.86, 2.002, -13.756], [-5.488, 3.457, -13.745], [-0.238, 3.298, -13.743], [-10.561, 0.639, -13.608], [-0.198, 0.585, -13.545], [-5.438, 0.728, -13.53], [-11.647, 4.194, -11.67], [-9.503, 2.744, -11.653], [-3.853, 4.029, -11.534], [-13.641, 2.859, -11.525], [-1.91, 2.67, -11.503], [-7.491, 4.036, -11.488], [-5.706, 2.523, -11.406], [-0.17, 4.243, -11.399], [-9.594, 1.377, -9.73], [-11.526, 0.055, -9.725], [-13.472, 1.406, -9.667], [-7.665, 5.446, -9.62], [-3.827, 5.395, -9.611], [-1.932, 1.35, -9.576], [-0.0, 0.074, -9.505], [-5.726, 1.286, -9.488], [-11.527, 4.119, -7.765], [-9.621, 2.722, -7.761], [-13.438, 2.738, -7.716], [-7.701, 4.083, -7.699], [-1.923, 2.724, -7.667], [-3.834, 4.077, -7.666], [-5.765, 2.743, -7.648], [-15.375, 4.068, -7.654], [-13.444, 1.369, -5.785], [-9.622, 1.379, -5.801], [-5.775, 1.355, -5.756], [-1.915, 1.355, -5.759], [-11.53, -0.002, -5.793], [-7.706, 0.006, -5.772], [-3.844, 0.012, -5.759], [0.014, 0.011, -5.756], [-11.539, 4.08, -3.846], [-7.693, 4.08, -3.846], [-3.846, 4.08, -3.846], [0.0, 4.08, -3.846], [-9.616, 2.72, -3.846], [-5.77, 2.72, -3.846], [-1.923, 2.72, -3.846], [-13.462, 2.72, -3.846], [-9.616, 1.36, -1.923], [-5.77, 1.36, -1.923], [-1.923, 1.36, -1.923], [-13.462, 1.36, -1.923], [-7.693, 0.0, -1.923], [-3.846, 0.0, -1.923], [0.0, 0.0, -1.923], [-11.539, 0.0, -1.923], [-7.693, 4.08, 0.0], [-3.846, 4.08, 0.0], [0.0, 4.08, 0.0], [-11.539, 4.08, 0.0], [-5.77, 2.72, 0.0], [-1.923, 2.72, 0.0], [-13.462, 2.72, 0.0], [-9.616, 2.72, 0.0], [-5.77, 1.36, 1.923], [-1.923, 1.36, 1.923], [-13.462, 1.36, 1.923], [-9.616, 1.36, 1.923], [-3.846, 0.0, 1.923], [0.0, 0.0, 1.923], [-11.539, 0.0, 1.923], [-7.693, 0.0, 1.923], [-3.846, 4.08, 3.846], [0.0, 4.08, 3.846], [-11.539, 4.08, 3.846], [-7.693, 4.08, 3.846], [-1.923, 2.72, 3.846], [-13.462, 2.72, 3.846], [-9.616, 2.72, 3.846], [-5.77, 2.72, 3.846], [-1.916, 1.371, 5.798], [-13.482, 1.362, 5.782], [-9.624, 1.349, 5.757], [-5.764, 1.348, 5.752], [-0.01, -0.011, 5.798], [-11.555, 0.004, 5.759], [-7.697, 0.005, 5.762], [-3.834, -0.002, 5.775], [-11.55, 4.054, 7.654], [-5.777, 2.73, 7.646], [-7.706, 4.065, 7.666], [-9.616, 2.71, 7.668], [-3.836, 4.068, 7.698], [-13.487, 2.723, 7.717], [-1.918, 2.706, 7.761], [-0.012, 4.105, 7.767], [-5.816, 1.268, 9.48], [-11.542, 0.059, 9.502], [-9.608, 1.33, 9.573], [-3.877, 5.433, 9.616], [-7.714, 5.376, 9.614], [-13.454, 1.391, 9.668], [-15.4, 0.039, 9.727], [-1.945, 1.36, 9.729], [-11.366, 4.223, 11.395], [-5.83, 2.496, 11.402], [-4.055, 4.019, 11.482], [-9.634, 2.647, 11.5], [-13.28, 2.842, 11.526], [-7.683, 3.996, 11.529], [-2.037, 2.736, 11.646], [-15.285, 4.166, 11.667], [-6.086, 0.705, 13.508], [-11.34, 0.56, 13.528], [-0.97, 0.613, 13.596], [-11.305, 3.273, 13.736], [-6.051, 3.435, 13.741], [-8.679, 1.972, 13.744], [-8.696, 4.687, 13.756], [-3.47, 4.762, 13.797], [-13.87, 1.936, 13.808], [-3.502, 2.049, 13.819], [-13.854, 4.659, 13.841], [-0.972, 3.332, 13.9], [-9.81, 0.595, 15.931], [-4.671, 0.664, 15.956], [-14.914, 0.604, 16.04], [-7.211, 4.723, 15.977], [-9.762, 3.311, 16.006], [-12.35, 1.951, 16.022], [-7.191, 2.008, 15.995], [-4.602, 3.386, 16.035], [-12.331, 4.677, 16.047], [-2.073, 1.977, 16.058], [-2.053, 4.696, 16.069], [-14.865, 3.322, 16.096], [-8.306, 0.624, 18.241], [-13.408, 0.608, 18.306], [-3.172, 0.625, 18.27], [-5.724, 1.985, 18.273], [-10.846, 1.973, 18.291], [-0.579, 1.967, 18.33], [-5.727, 4.712, 18.271], [-10.841, 4.691, 18.303], [-0.581, 4.7, 18.329], [-3.147, 3.345, 18.322], [-8.284, 3.346, 18.286], [-13.386, 3.327, 18.345], [-6.786, 3.33, 20.566], [-11.888, 3.343, 20.629], [-1.639, 3.346, 20.604], [-4.24, 4.688, 20.546], [-9.358, 4.694, 20.581], [-14.48, 4.704, 20.602], [-4.24, 1.98, 20.549], [-9.365, 1.971, 20.571], [-14.479, 1.991, 20.604], [-1.674, 0.626, 20.556], [-6.821, 0.609, 20.53], [-11.922, 0.625, 20.589]]}, "structure_relaxed_in_r2scan": {"lattice_angstrom": [[0.0, 5.44, 0.0], [-15.386, 0.0, 0.0], [6.678, 2.708, 38.895]], "species": ["Al", "Al", "Al", "Al", "Al", "Al", "Al", "Al", "Al", "Ta", "Ta", "Ta", "Ta", "Al", "Al", "Al", "Al", "Al", "Al", "Ta", "Ta", "Al", "Al", "Al", "Si", "Si", "Si", "Si", "Si", "Si", "Si", "Si", "Si", "Si", "Si", "Si", "Si", "Si", "Si", "Si", "Si", "Si", "Si", "Si", "Si", "Si", "Si", "Si", "Si", "Si", "Si", "Si", "Si", "Si", "Si", "Si", "Si", "Si", "Si", "Si", "Si", "Si", "Si", "Si", "Si", "Si", "Si", "Si", "Si", "Si", "Si", "Si", "Si", "Si", "Si", "Si", "Si", "Si", "Si", "Si", "Si", "Si", "Si", "Si", "Si", "Si", "Si", "Si", "Si", "Si", "Si", "Si", "Si", "Si", "Si", "Si", "Si", "Si", "Si", "Si", "Si", "Si", "Si", "Si", "Si", "Si", "Si", "Si", "Si", "Si", "Si", "Si", "Si", "Si", "Si", "Si", "Si", "Si", "Si", "Si", "Si", "Si", "Si", "Si", "Si", "Si", "Si", "Si", "Al", "Al", "Al", "Ta", "Ta", "Al", "Al", "Al", "Al", "Al", "Al", "Ta", "Ta", "Ta", "Ta", "Al", "Al", "Al", "Al", "Al", "Al", "Al", "Al", "Al", "Al", "Al", "Al", "Al", "Al", "Al", "Al", "Al", "Al", "Ta", "Ta", "Ta", "Al", "Al", "Al", "Al", "Al", "Al", "Al", "Al", "Al", "Ta", "Ta", "Ta"], "cartesian_positions_angstrom": [[-12.048, 3.326, -16.1], [-9.468, 4.693, -16.089], [-9.453, 1.969, -16.07], [-14.577, 4.679, -16.047], [-6.92, 3.386, -16.038], [-4.333, 2.01, -16.016], [-14.557, 1.944, -16.01], [-1.744, 3.312, -16.002], [-4.322, 4.735, -15.986], [-12.004, 0.601, -16.032], [-6.865, 0.665, -15.979], [-1.732, 0.6, -15.936], [-10.558, 3.35, -13.944], [-13.036, 4.654, -13.844], [-8.034, 2.071, -13.826], [-13.018, 1.962, -13.784], [-8.067, 4.803, -13.791], [-2.866, 4.672, -13.748], [-2.848, 1.964, -13.756], [-5.492, 3.45, -13.731], [-0.235, 3.239, -13.709], [-10.54, 0.644, -13.569], [-0.148, 0.511, -13.546], [-5.408, 0.739, -13.548], [-11.668, 4.169, -11.658], [-9.553, 2.807, -11.625], [-3.853, 3.982, -11.504], [-13.65, 2.873, -11.486], [-1.914, 2.661, -11.503], [-7.516, 4.038, -11.468], [-5.742, 2.544, -11.384], [-0.174, 4.208, -11.361], [-9.617, 1.392, -9.731], [-11.546, 0.054, -9.727], [-13.499, 1.399, -9.656], [-7.686, 5.458, -9.609], [-3.843, 5.389, -9.614], [-1.952, 1.351, -9.575], [-0.029, 0.072, -9.485], [-5.744, 1.283, -9.478], [-11.538, 4.12, -7.772], [-9.631, 2.719, -7.756], [-13.447, 2.735, -7.713], [-7.714, 4.08, -7.7], [-1.937, 2.72, -7.668], [-3.841, 4.077, -7.668], [-5.772, 2.744, -7.649], [-15.386, 4.059, -7.652], [-13.447, 1.366, -5.784], [-9.631, 1.376, -5.798], [-5.783, 1.354, -5.756], [-1.923, 1.354, -5.758], [-11.535, -0.01, -5.796], [-7.713, 0.001, -5.774], [-3.852, 0.008, -5.761], [0.008, 0.008, -5.757], [-11.539, 4.08, -3.846], [-7.693, 4.08, -3.846], [-3.846, 4.08, -3.846], [0.0, 4.08, -3.846], [-9.616, 2.72, -3.846], [-5.77, 2.72, -3.846], [-1.923, 2.72, -3.846], [-13.462, 2.72, -3.846], [-9.616, 1.36, -1.923], [-5.77, 1.36, -1.923], [-1.923, 1.36, -1.923], [-13.462, 1.36, -1.923], [-7.693, 0.0, -1.923], [-3.846, 0.0, -1.923], [0.0, 0.0, -1.923], [-11.539, 0.0, -1.923], [-7.693, 4.08, 0.0], [-3.846, 4.08, 0.0], [0.0, 4.08, 0.0], [-11.539, 4.08, 0.0], [-5.77, 2.72, 0.0], [-1.923, 2.72, 0.0], [-13.462, 2.72, 0.0], [-9.616, 2.72, 0.0], [-5.77, 1.36, 1.923], [-1.923, 1.36, 1.923], [-13.462, 1.36, 1.923], [-9.616, 1.36, 1.923], [-3.846, 0.0, 1.923], [0.0, 0.0, 1.923], [-11.539, 0.0, 1.923], [-7.693, 0.0, 1.923], [-3.846, 4.08, 3.846], [0.0, 4.08, 3.846], [-11.539, 4.08, 3.846], [-7.693, 4.08, 3.846], [-1.923, 2.72, 3.846], [-13.462, 2.72, 3.846], [-9.616, 2.72, 3.846], [-5.77, 2.72, 3.846], [-1.908, 1.374, 5.797], [-13.477, 1.364, 5.783], [-9.615, 1.352, 5.757], [-5.755, 1.352, 5.754], [-0.004, -0.012, 5.796], [-11.546, 0.006, 5.758], [-7.686, 0.007, 5.761], [-3.825, -0.0, 5.775], [-11.537, 4.053, 7.65], [-5.766, 2.74, 7.648], [-7.697, 4.072, 7.666], [-9.601, 2.715, 7.667], [-3.824, 4.075, 7.697], [-13.476, 2.73, 7.713], [-1.907, 2.714, 7.757], [0.0, 4.114, 7.769], [-5.793, 1.275, 9.474], [-11.507, 0.064, 9.484], [-9.584, 1.344, 9.573], [-3.851, 5.45, 9.607], [-7.693, 5.382, 9.612], [-13.423, 1.392, 9.655], [-15.376, 0.047, 9.725], [-1.92, 1.385, 9.73], [-11.358, 4.2, 11.358], [-5.792, 2.534, 11.38], [-4.019, 4.03, 11.466], [-9.619, 2.653, 11.501], [-13.268, 2.866, 11.484], [-7.679, 3.973, 11.5], [-1.983, 2.8, 11.623], [-15.252, 4.16, 11.655], [-6.119, 0.726, 13.543], [-11.382, 0.499, 13.544], [-0.988, 0.63, 13.563], [-11.296, 3.227, 13.705], [-6.038, 3.437, 13.727], [-8.682, 1.951, 13.751], [-8.664, 4.659, 13.745], [-3.462, 4.789, 13.788], [-13.897, 1.948, 13.779], [-3.494, 2.057, 13.822], [-13.88, 4.64, 13.84], [-0.972, 3.336, 13.943], [-9.796, 0.587, 15.932], [-4.664, 0.652, 15.976], [-14.911, 0.588, 16.029], [-7.206, 4.722, 15.982], [-9.784, 3.299, 15.998], [-12.357, 1.931, 16.006], [-7.196, 1.998, 16.012], [-4.608, 3.373, 16.034], [-12.337, 4.666, 16.043], [-2.076, 1.956, 16.067], [-2.06, 4.679, 16.086], [-14.866, 3.312, 16.098], [-8.314, 0.616, 18.255], [-13.416, 0.6, 18.309], [-3.173, 0.614, 18.279], [-5.743, 1.977, 18.284], [-10.864, 1.969, 18.298], [-0.6, 1.961, 18.333], [-5.74, 4.703, 18.283], [-10.856, 4.682, 18.306], [-0.596, 4.684, 18.337], [-3.163, 3.332, 18.33], [-8.298, 3.336, 18.287], [-13.392, 3.319, 18.346], [-6.819, 3.32, 20.58], [-11.919, 3.336, 20.635], [-1.675, 3.334, 20.611], [-4.249, 4.681, 20.558], [-9.372, 4.689, 20.592], [-14.492, 4.698, 20.607], [-4.253, 1.964, 20.554], [-9.379, 1.962, 20.585], [-14.494, 1.984, 20.608], [-1.687, 0.612, 20.562], [-6.843, 0.599, 20.546], [-11.938, 0.617, 20.604]]}}, {"contact_face": "(001)", "contact_strains_percent": [6.4, 0.3], "area_angstrom2": 62.8, "formula": "Al43Si79Ta12", "electron_barrier_eV": 0.56, "hole_barrier_eV": 0.56, "interface_energy_J_per_m2": 1.22, "rough_electron_barriers_at_the_semiconductors_upper_and_lower_faces_from_the_field_in_its_middle_eV": [0.5, 0.61], "k_mesh": [6, 2, 1], "largest_force_eV_per_angstrom": 0.034, "relaxation_settled": true, "thickest_mixed_layer_angstrom": 0.1, "contact_atoms": 55, "contact_atoms_over_3.6_angstrom_from_the_semiconductors": 36, "structure_from_the_learned_potential": {"lattice_angstrom": [[0.0, 5.44, 0.0], [-11.539, 0.0, 0.0], [3.914, 2.598, 39.927]], "species": ["Al", "Al", "Al", "Al", "Ta", "Ta", "Ta", "Ta", "Al", "Al", "Al", "Al", "Al", "Al", "Al", "Al", "Si", "Si", "Si", "Si", "Si", "Si", "Si", "Si", "Si", "Si", "Si", "Si", "Si", "Si", "Si", "Si", "Si", "Si", "Si", "Si", "Si", "Si", "Si", "Si", "Si", "Si", "Si", "Si", "Si", "Si", "Si", "Si", "Si", "Si", "Si", "Si", "Si", "Si", "Si", "Si", "Si", "Si", "Si", "Si", "Si", "Si", "Si", "Si", "Si", "Si", "Si", "Si", "Si", "Si", "Si", "Si", "Si", "Si", "Si", "Si", "Si", "Si", "Si", "Si", "Si", "Si", "Si", "Si", "Si", "Si", "Si", "Si", "Si", "Si", "Si", "Si", "Si", "Si", "Al", "Al", "Al", "Al", "Al", "Al", "Al", "Si", "Ta", "Ta", "Ta", "Al", "Al", "Ta", "Al", "Al", "Al", "Al", "Al", "Al", "Al", "Al", "Al", "Al", "Ta", "Ta", "Ta", "Ta", "Al", "Al", "Al", "Al", "Al", "Al", "Al", "Al", "Al", "Al", "Al", "Al"], "cartesian_positions_angstrom": [[-0.923, 0.698, -15.847], [-6.694, 0.701, -15.848], [-3.809, 3.42, -15.823], [-9.578, 3.418, -15.822], [-3.807, 0.705, -15.81], [-9.576, 0.69, -15.808], [-0.924, 3.417, -15.813], [-6.694, 3.419, -15.813], [-11.093, 4.846, -13.828], [-2.292, 1.979, -13.827], [-5.324, 1.987, -13.829], [-8.064, 4.854, -13.825], [-5.203, 4.749, -13.818], [-10.971, 2.085, -13.819], [-2.411, 4.742, -13.817], [-8.178, 2.094, -13.813], [-9.608, 2.622, -11.593], [-3.836, 4.202, -11.595], [-1.941, 2.747, -11.521], [-5.726, 2.736, -11.523], [-7.706, 4.072, -11.524], [-11.5, 4.084, -11.525], [-9.606, 1.323, -9.632], [-3.836, 0.054, -9.627], [-7.679, 5.441, -9.615], [-1.909, 1.376, -9.614], [-5.764, 1.372, -9.614], [0.004, 5.445, -9.614], [-9.608, 2.722, -7.719], [-3.839, 4.091, -7.717], [-5.764, 2.73, -7.69], [-1.915, 2.731, -7.688], [-11.531, 4.085, -7.691], [-7.685, 4.085, -7.69], [-1.921, 1.363, -5.771], [-9.612, 1.368, -5.781], [-5.763, 1.363, -5.772], [0.005, 0.005, -5.769], [-7.691, 0.006, -5.769], [-3.842, -0.0, -5.778], [0.0, 4.08, -3.846], [-7.693, 4.08, -3.846], [-3.846, 4.08, -3.846], [-9.616, 2.72, -3.846], [-5.77, 2.72, -3.846], [-1.923, 2.72, -3.846], [-9.616, 1.36, -1.923], [-5.77, 1.36, -1.923], [-1.923, 1.36, -1.923], [-7.693, 0.0, -1.923], [-3.846, 0.0, -1.923], [0.0, 0.0, -1.923], [-7.693, 4.08, 0.0], [-3.846, 4.08, 0.0], [0.0, 4.08, 0.0], [-5.77, 2.72, 0.0], [-1.923, 2.72, 0.0], [-9.616, 2.72, 0.0], [-5.77, 1.36, 1.923], [-1.923, 1.36, 1.923], [-9.616, 1.36, 1.923], [-3.846, 0.0, 1.923], [0.0, 0.0, 1.923], [-7.693, 0.0, 1.923], [-3.846, 4.08, 3.846], [0.0, 4.08, 3.846], [-7.693, 4.08, 3.846], [-1.923, 2.72, 3.846], [-9.616, 2.72, 3.846], [-5.77, 2.72, 3.846], [-1.928, 1.357, 5.771], [-9.623, 1.352, 5.764], [-5.768, 1.358, 5.769], [-0.009, -0.007, 5.775], [-7.694, 0.0, 5.769], [-3.85, -0.007, 5.785], [-7.701, 4.067, 7.682], [-9.623, 2.719, 7.678], [-5.773, 2.71, 7.696], [-1.936, 2.713, 7.697], [-0.011, 4.078, 7.705], [-3.848, 4.071, 7.718], [-5.774, 1.283, 9.577], [-0.016, 0.061, 9.596], [-9.618, 1.362, 9.598], [-7.705, 5.417, 9.606], [-1.95, 1.369, 9.632], [-3.853, 5.408, 9.673], [-7.666, 4.027, 11.519], [-5.799, 2.526, 11.527], [-11.538, 4.21, 11.521], [-9.651, 2.734, 11.522], [-1.904, 2.742, 11.564], [-3.916, 4.004, 11.61], [-4.317, 1.922, 13.697], [-10.055, 4.61, 13.739], [-1.245, 4.629, 13.753], [-7.046, 1.98, 13.75], [-7.051, 4.737, 13.77], [-10.012, 1.866, 13.77], [-1.325, 1.869, 13.767], [-4.296, 4.735, 13.847], [-2.801, 0.553, 15.658], [-8.541, 0.582, 15.688], [-5.631, 3.321, 15.724], [-2.78, 3.279, 15.736], [-8.541, 3.304, 15.739], [-11.439, 3.286, 15.745], [-11.432, 0.564, 15.783], [-5.676, 0.61, 15.804], [-1.348, 4.653, 17.838], [-9.981, 1.935, 17.844], [-7.108, 4.659, 17.841], [-4.212, 1.939, 17.84], [-1.344, 1.932, 17.844], [-9.981, 4.656, 17.844], [-7.11, 1.944, 17.846], [-4.21, 4.658, 17.842], [-5.661, 0.577, 19.914], [-2.779, 3.297, 19.919], [-11.434, 0.578, 19.914], [-8.545, 3.298, 19.92], [-2.779, 0.577, 19.926], [-11.433, 3.299, 19.922], [-8.548, 0.578, 19.931], [-5.662, 3.298, 19.924], [-4.224, 4.654, 22.0], [-1.333, 1.939, 21.999], [-9.994, 4.659, 21.999], [-7.1, 1.932, 22.0], [-4.224, 1.933, 22.0], [-1.332, 4.662, 21.999], [-9.993, 1.94, 22.0], [-7.1, 4.654, 22.001]]}, "structure_relaxed_in_r2scan": {"lattice_angstrom": [[0.0, 5.44, 0.0], [-11.539, 0.0, 0.0], [3.93, 2.611, 40.008]], "species": ["Al", "Al", "Al", "Al", "Ta", "Ta", "Ta", "Ta", "Al", "Al", "Al", "Al", "Al", "Al", "Al", "Al", "Si", "Si", "Si", "Si", "Si", "Si", "Si", "Si", "Si", "Si", "Si", "Si", "Si", "Si", "Si", "Si", "Si", "Si", "Si", "Si", "Si", "Si", "Si", "Si", "Si", "Si", "Si", "Si", "Si", "Si", "Si", "Si", "Si", "Si", "Si", "Si", "Si", "Si", "Si", "Si", "Si", "Si", "Si", "Si", "Si", "Si", "Si", "Si", "Si", "Si", "Si", "Si", "Si", "Si", "Si", "Si", "Si", "Si", "Si", "Si", "Si", "Si", "Si", "Si", "Si", "Si", "Si", "Si", "Si", "Si", "Si", "Si", "Si", "Si", "Si", "Si", "Si", "Si", "Al", "Al", "Al", "Al", "Al", "Al", "Al", "Si", "Ta", "Ta", "Ta", "Al", "Al", "Ta", "Al", "Al", "Al", "Al", "Al", "Al", "Al", "Al", "Al", "Al", "Ta", "Ta", "Ta", "Ta", "Al", "Al", "Al", "Al", "Al", "Al", "Al", "Al", "Al", "Al", "Al", "Al"], "cartesian_positions_angstrom": [[-0.935, 0.688, -15.872], [-6.705, 0.691, -15.871], [-3.82, 3.437, -15.809], [-9.59, 3.382, -15.808], [-3.82, 0.725, -15.838], [-9.589, 0.654, -15.837], [-0.936, 3.408, -15.839], [-6.705, 3.41, -15.839], [-11.166, 4.858, -13.81], [-2.246, 1.956, -13.811], [-5.395, 1.96, -13.812], [-8.015, 4.862, -13.81], [-5.2, 4.759, -13.823], [-10.969, 2.058, -13.823], [-2.44, 4.755, -13.823], [-8.209, 2.063, -13.823], [-9.607, 2.567, -11.559], [-3.837, 4.245, -11.559], [-1.962, 2.775, -11.52], [-5.706, 2.768, -11.519], [-7.732, 4.037, -11.52], [-11.476, 4.044, -11.518], [-9.606, 1.288, -9.606], [-3.836, 0.083, -9.605], [-7.672, 5.419, -9.614], [-1.903, 1.392, -9.614], [-5.771, 1.388, -9.614], [-0.002, 5.423, -9.613], [-9.609, 2.717, -7.718], [-3.839, 4.089, -7.72], [-5.766, 2.728, -7.684], [-1.913, 2.728, -7.684], [-11.535, 4.079, -7.686], [-7.683, 4.078, -7.686], [-1.922, 1.358, -5.769], [-9.612, 1.368, -5.779], [-5.762, 1.358, -5.769], [0.008, 0.004, -5.768], [-7.692, 0.004, -5.769], [-3.842, -0.006, -5.779], [0.0, 4.08, -3.846], [-7.693, 4.08, -3.846], [-3.846, 4.08, -3.846], [-9.616, 2.72, -3.846], [-5.77, 2.72, -3.846], [-1.923, 2.72, -3.846], [-9.616, 1.36, -1.923], [-5.77, 1.36, -1.923], [-1.923, 1.36, -1.923], [-7.693, 0.0, -1.923], [-3.846, 0.0, -1.923], [0.0, 0.0, -1.923], [-7.693, 4.08, 0.0], [-3.846, 4.08, 0.0], [0.0, 4.08, 0.0], [-5.77, 2.72, 0.0], [-1.923, 2.72, 0.0], [-9.616, 2.72, 0.0], [-5.77, 1.36, 1.923], [-1.923, 1.36, 1.923], [-9.616, 1.36, 1.923], [-3.846, 0.0, 1.923], [0.0, 0.0, 1.923], [-7.693, 0.0, 1.923], [-3.846, 4.08, 3.846], [0.0, 4.08, 3.846], [-7.693, 4.08, 3.846], [-1.923, 2.72, 3.846], [-9.616, 2.72, 3.846], [-5.77, 2.72, 3.846], [-1.927, 1.356, 5.768], [-9.623, 1.355, 5.765], [-5.77, 1.362, 5.768], [-0.007, -0.005, 5.77], [-7.693, 0.004, 5.763], [-3.85, -0.002, 5.78], [-7.701, 4.077, 7.676], [-9.621, 2.726, 7.676], [-5.772, 2.72, 7.691], [-1.936, 2.711, 7.692], [-0.011, 4.077, 7.695], [-3.846, 4.072, 7.708], [-5.768, 1.302, 9.567], [-0.007, 0.049, 9.579], [-9.621, 1.374, 9.592], [-7.704, 5.444, 9.584], [-1.95, 1.346, 9.609], [-3.859, 5.406, 9.655], [-7.655, 4.062, 11.483], [-5.808, 2.545, 11.521], [-11.549, 4.195, 11.505], [-9.632, 2.754, 11.507], [-1.893, 2.718, 11.524], [-3.901, 3.997, 11.589], [-4.331, 1.932, 13.72], [-10.054, 4.616, 13.762], [-1.201, 4.645, 13.755], [-7.033, 1.997, 13.762], [-7.062, 4.783, 13.754], [-10.022, 1.845, 13.752], [-1.31, 1.856, 13.755], [-4.33, 4.785, 13.813], [-2.799, 0.542, 15.711], [-8.533, 0.592, 15.754], [-5.621, 3.364, 15.738], [-2.767, 3.265, 15.712], [-8.536, 3.316, 15.725], [-11.432, 3.266, 15.772], [-11.427, 0.532, 15.78], [-5.673, 0.663, 15.819], [-1.345, 4.651, 17.853], [-9.976, 1.936, 17.865], [-7.108, 4.67, 17.867], [-4.202, 1.949, 17.86], [-1.34, 1.93, 17.865], [-9.976, 4.655, 17.863], [-7.118, 1.955, 17.869], [-4.204, 4.667, 17.867], [-5.657, 0.582, 19.956], [-2.777, 3.3, 19.955], [-11.432, 0.583, 19.956], [-8.541, 3.3, 19.961], [-2.773, 0.581, 19.973], [-11.43, 3.3, 19.953], [-8.546, 0.58, 19.974], [-5.659, 3.304, 19.959], [-4.22, 4.657, 22.055], [-1.33, 1.945, 22.054], [-9.996, 4.67, 22.061], [-7.095, 1.93, 22.063], [-4.224, 1.93, 22.063], [-1.325, 4.671, 22.061], [-9.99, 1.945, 22.055], [-7.099, 4.656, 22.056]]}}], "notes_on_the_results": {"notes": ["the chemical potentials given are in the middle of the range that the two crystals allow; the search could add or remove atoms at those, as if from a reservoir, and the interface energy includes what that gained; had the two crystals been their only source, with pure elements left over, the same cells would give about 1.4 J/m², or less if those elements reacted in turn"]}, "run_times": ["structure search with the learned potential PET-MAD, 6 runs (134 to 190 atoms): 628 to 1,172 s each on 16 vCPUs (AMD EPYC).", "r²SCAN relaxation in our DFT code, 2 runs (134 to 176 atoms): 110 to 208 s each on 16 vCPUs (AMD EPYC).", "r²SCAN single point in our DFT code (176 atoms): 408 s on 16 vCPUs (AMD EPYC).", "r²SCAN single point in our DFT code (134 atoms): 87 s on 16 vCPUs (Intel Xeon)."]}